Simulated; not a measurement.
{"material": "amorphous SiO₂/largely crystalline HfO₂ with an oxide layer of 75% Tb and 25% Ti", "family": "dipole layers between amorphous silica and largely crystalline hafnia", "design": {"dopant": "Ti", "codopant": "Tb", "share": 75}, "added_cations_1e14_per_cm2": {"Tb": 5.44, "Ti": 1.81}, "method": "Learned potentials made this structure. NEP89 quenched the two films, and PET-MAD relaxed them, and then, with every mass set to 25 u, melted the middle of the stack at 5000 K, held it at 3200 K for 4.5 ps, cooled it to 1400 K in 9 ps and then to 100 K, and relaxed it. r²SCAN in our DFT code at 500 eV (PAW, Γ point, dipole correction) then relaxed it for up to 12 steps, towards 0.12 eV/Å. Atoms tagged 0 stayed where the potentials put them, and those tagged 2 moved as one body. The undoped stacks' and crystalline oxides' values were calculated beforehand in our DFT code, with the same PAW files. A threshold shift is the vacuum step of a blank, which is the same stack with a layer of HfO₂, less this stack's. The learned potential is poor for open 4f shells, so it melted Y in place of Tb, and only the DFT relaxation tells the two apart. There Tb is trivalent, with its 4f electrons held in the core, so their levels are left out of the gap.", "check_against_measurements": "This method missed its check: for six elements, differences between mean shifts were 0.32 V off, where 0.25 was allowed and predicting no change gives 0.44. That supports a large change's direction, and not its size. The other quantities are unchecked. No measured shift was compared for Tb. Measured with Ti alone, in other stacks: about +0.25 V for 1 nm of its oxide (Maeng et al., Applied Physics Letters 96, 082905, 2010).", "limits": "There is no silicon channel, gate metal or fixed charge, and the layer was put at the interface by hand. The potentials have no explicit long-range electrostatics. PET-MAD's energies favour large dipoles more than r²SCAN's do, so it probably exaggerates differences between layers. The slab's free faces can set its gap. The melt's height is fixed by an assumed volume for each oxide, which the added thickness mostly repeats.", "note": "This is one small glass. Its step scatters from glass to glass by 0.6 to 1.2 V, depending on the layer, so only the mean of many is a prediction. A state's shares are as our DFT code divides it among the atoms, and another division would give other shares.", "caution": "Some of these results are doubtful; see the notes after them.", "zero_of_the_shifts": "The blank only adds HfO₂ to HfO₂, which should shift nothing, yet its vacuum step lies 0.26 ± 0.05 V from that of the stack with no layer, for an unknown cause. So the zero of these shifts is unsure by about that much, and those from the blank were mostly more negative than the measured ones. This layer's mean shift is negative from the blank and positive from the stack with no layer, so the calculation doesn't show which way it moves a threshold.", "threshold_shift_of_all_cells_V": {"mean": -0.257, "standard_error": 0.068, "cells": 128, "mean_from_the_stack_with_no_layer": 0.008}, "r2SCAN": {"vacuum_step_hafnia_less_silica_eV": 0.056, "slab_gap_eV": 2.925, "highest_filled_state_shares": {"Si": 0.0, "O": 0.96, "Hf": 0.04, "Tb": 0.0, "Ti": 0.0}, "lowest_empty_state_shares": {"Si": 0.0, "O": 0.28, "Hf": 0.05, "Tb": 0.03, "Ti": 0.65}, "threshold_shift_V": -1.461, "largest_force_left_eV_per_angstrom": 0.098, "dopants": {"Tb": {"effective_coordination_number": 5.42, "oxygen_bond_angstrom": 2.272, "share_of_its_oxygens_on_Si": 0.27, "share_of_its_oxygens_on_Hf": 0.65}, "Ti": {"effective_coordination_number": 4.19, "oxygen_bond_angstrom": 1.857, "share_of_its_oxygens_on_Si": 0.11, "share_of_its_oxygens_on_Hf": 0.78}}, "Si_O_Si_bridges": 45, "oxygens_on_one_Si": 6, "O_O_bonds": 0}, "structure_from_the_learned_potentials": {"cell_angstrom": [10.5, 10.5, 29.0], "elements": "Si O Si O O Si Si O Si O O O O Si O Si O O O O Si O Si O O Si Si Si O O O O Si O O Si O O O Si O O O Si O Si O O O O O O O Si Si O O O O O O O Si Si Si O Si O O Si O O O Hf O O O Hf Hf O Hf O O O O O O O O O O Hf O O O Hf O O O Hf O O O O O Hf O O O Hf O Hf O Hf Hf O Hf O O O O O Hf Hf O Hf Hf O O O Hf O Hf Hf O O Hf O O O Hf O Hf Hf Tb O O O O O Tb O O O Ti O O Tb O Tb O Tb O Tb Ti", "tags": "000011000110111111111010000111101010110101001101010011001110000000001100122111212212122122211111112122112221221221221211122211112212211221222111111111111111111111111", "positions_angstrom": [[4.75, 7.036, 8.654], [2.42, 5.132, 5.908], [0.911, 1.338, 6.173], [9.968, 1.146, 5.404], [8.028, 0.623, 12.165], [7.373, 5.689, 9.332], [4.015, 5.354, 6.286], [6.361, 6.863, 8.864], [9.177, 10.267, 5.837], [10.389, 8.241, 10.01], [5.499, 0.73, 12.019], [8.077, 5.046, 8.007], [0.378, 2.543, 12.666], [4.228, 0.743, 11.08], [6.367, 4.85, 10.291], [0.238, 8.366, 11.612], [2.985, 4.364, 10.446], [9.614, 7.441, 12.355], [4.544, 0.865, 9.506], [2.189, 8.813, 9.254], [1.682, 4.612, 9.471], [4.184, 5.686, 7.895], [2.985, 8.462, 10.597], [8.884, 2.545, 8.119], [4.571, 6.675, 5.498], [6.017, 2.934, 6.261], [1.333, 4.062, 6.502], [6.697, 0.712, 13.101], [1.902, 7.707, 11.65], [7.348, 5.697, 12.522], [3.442, 9.826, 11.362], [9.097, 10.41, 7.477], [10.146, 3.509, 11.62], [2.568, 8.235, 5.517], [3.198, 1.925, 11.613], [8.727, 3.839, 7.146], [0.485, 9.761, 12.321], [7.052, 1.241, 9.753], [7.56, 3.459, 6.056], [8.804, 6.075, 11.902], [10.188, 4.301, 6.509], [5.115, 3.694, 12.061], [1.618, 2.688, 5.667], [0.97, 7.788, 8.87], [1.376, 6.213, 9.149], [8.312, 1.393, 10.758], [4.386, 8.223, 7.594], [8.696, 2.919, 11.135], [6.209, 0.022, 7.513], [9.595, 0.789, 9.934], [0.701, 8.116, 7.335], [10.209, 9.089, 5.317], [0.459, 3.888, 10.253], [3.499, 3.597, 11.829], [6.171, 10.5, 5.883], [0.667, 1.459, 7.773], [8.601, 6.168, 10.285], [4.814, 6.195, 12.366], [4.152, 7.463, 10.108], [5.818, 1.536, 5.422], [7.659, 10.104, 5.307], [1.819, 3.884, 8.023], [4.148, 8.184, 5.971], [5.887, 1.155, 8.623], [1.2, 8.951, 6.031], [4.926, 4.071, 5.869], [9.696, 1.158, 8.363], [5.078, 9.391, 5.382], [9.849, 4.922, 12.365], [5.914, 5.155, 11.856], [1.77, 10.483, 6.043], [5.759, 2.565, 7.832], [6.661, 7.68, 20.038], [4.252, 2.477, 23.269], [0.252, 9.48, 21.68], [6.198, 4.058, 19.869], [4.337, 3.328, 16.024], [6.008, 9.505, 19.458], [6.918, 7.727, 22.166], [2.01, 10.492, 17.616], [4.255, 5.975, 23.267], [3.109, 0.727, 23.69], [1.655, 0.783, 20.092], [5.551, 7.725, 23.638], [9.676, 4.958, 16.064], [0.254, 5.979, 21.68], [5.503, 9.479, 21.682], [9.018, 3.029, 19.376], [0.3, 4.226, 23.635], [8.028, 2.477, 21.877], [8.031, 5.977, 21.875], [7.047, 6.261, 16.197], [3.525, 2.754, 18.472], [7.51, 5.783, 18.122], [1.403, 1.594, 15.329], [5.774, 5.93, 19.411], [6.028, 7.956, 15.9], [9.895, 0.706, 18.641], [8.359, 4.227, 23.688], [1.735, 6.066, 19.15], [5.5, 2.478, 21.682], [3.111, 7.728, 23.689], [6.59, 4.76, 15.063], [1.853, 7.87, 20.044], [0.249, 2.476, 21.677], [9.504, 2.476, 23.265], [3.108, 4.228, 23.693], [3.633, 7.968, 14.742], [5.55, 4.226, 23.638], [9.507, 9.476, 23.268], [6.823, 0.915, 19.997], [9.504, 5.976, 23.265], [0.302, 0.728, 23.637], [9.211, 4.528, 17.95], [1.667, 4.227, 22.164], [2.781, 9.478, 21.878], [2.597, 9.672, 19.35], [5.503, 5.976, 21.681], [6.506, 9.866, 14.022], [2.221, 7.46, 17.463], [1.36, 4.193, 19.973], [8.361, 0.729, 23.692], [4.254, 9.477, 23.267], [6.917, 0.727, 22.167], [10.42, 6.147, 18.348], [8.017, 1.452, 18.228], [0.167, 0.63, 16.746], [6.661, 1.912, 14.156], [2.778, 2.478, 21.879], [2.782, 5.976, 21.878], [5.147, 2.216, 19.566], [5.551, 0.729, 23.639], [1.667, 0.726, 22.163], [4.085, 7.759, 16.861], [2.149, 4.859, 17.127], [8.029, 9.477, 21.884], [1.669, 7.727, 22.164], [8.68, 0.959, 16.314], [8.36, 7.724, 23.692], [0.302, 7.728, 23.636], [6.917, 4.227, 22.164], [8.589, 7.373, 15.734], [6.365, 2.991, 15.78], [0.446, 2.383, 19.509], [3.445, 1.273, 16.523], [5.062, 5.942, 17.226], [4.422, 8.412, 18.744], [4.308, 0.301, 19.563], [10.303, 9.352, 16.014], [4.496, 9.845, 16.426], [2.88, 6.36, 13.316], [5.893, 1.847, 17.668], [3.777, 5.435, 19.214], [3.639, 0.362, 14.226], [4.683, 9.48, 14.661], [7.264, 9.868, 17.964], [7.846, 3.246, 17.097], [0.906, 3.966, 15.332], [0.364, 2.912, 17.499], [1.623, 0.872, 13.179], [1.354, 6.032, 14.756], [7.93, 9.404, 15.884], [2.685, 4.139, 13.099], [0.228, 7.123, 16.253], [3.746, 4.37, 17.548]]}, "structure_after_r2SCAN": {"cell_angstrom": [10.5, 10.5, 29.0], "elements": "Si O Si O O Si Si O Si O O O O Si O Si O O O O Si O Si O O Si Si Si O O O O Si O O Si O O O Si O O O Si O Si O O O O O O O Si Si O O O O O O O Si Si Si O Si O O Si O O O Hf O O O Hf Hf O Hf O O O O O O O O O O Hf O O O Hf O O O Hf O O O O O Hf O O O Hf O Hf O Hf Hf O Hf O O O O O Hf Hf O Hf Hf O O O Hf O Hf Hf O O Hf O O O Hf O Hf Hf Tb O O O O O Tb O O O Ti O O Tb O Tb O Tb O Tb Ti", "tags": "000011000110111111111010000111101010110101001101010011001110000000001100122111212212122122211111112122112221221221221211122211112212211221222111111111111111111111111", "positions_angstrom": [[4.75, 7.036, 8.654], [2.42, 5.132, 5.908], [0.911, 1.338, 6.173], [9.968, 1.146, 5.404], [8.01, 0.454, 12.067], [7.364, 5.679, 9.323], [4.015, 5.354, 6.286], [6.361, 6.863, 8.864], [9.177, 10.267, 5.837], [10.354, 8.246, 9.96], [5.492, 0.613, 11.847], [8.077, 5.046, 8.007], [0.332, 2.545, 12.718], [4.19, 0.679, 10.98], [6.378, 4.806, 10.257], [0.181, 8.354, 11.563], [2.981, 4.371, 10.429], [9.574, 7.431, 12.32], [4.514, 0.808, 9.414], [2.187, 8.806, 9.219], [1.664, 4.597, 9.475], [4.184, 5.686, 7.895], [2.946, 8.43, 10.573], [8.884, 2.545, 8.119], [4.571, 6.675, 5.498], [6.017, 2.934, 6.261], [1.333, 4.062, 6.502], [6.645, 0.483, 12.955], [1.833, 7.685, 11.581], [7.32, 5.668, 12.485], [3.363, 9.805, 11.315], [9.097, 10.41, 7.477], [10.121, 3.472, 11.62], [2.568, 8.235, 5.517], [3.188, 1.879, 11.476], [8.727, 3.839, 7.146], [0.413, 9.748, 12.254], [7.066, 1.236, 9.718], [7.56, 3.459, 6.056], [8.772, 6.062, 11.878], [10.188, 4.301, 6.509], [5.142, 3.581, 11.966], [1.618, 2.688, 5.667], [0.97, 7.788, 8.87], [1.35, 6.2, 9.156], [8.314, 1.33, 10.742], [4.386, 8.223, 7.594], [8.679, 2.85, 11.156], [6.209, 0.022, 7.513], [9.618, 0.774, 9.923], [0.701, 8.116, 7.335], [10.209, 9.089, 5.317], [0.461, 3.83, 10.255], [3.528, 3.518, 11.758], [6.171, 10.5, 5.883], [0.667, 1.459, 7.773], [8.586, 6.175, 10.264], [4.763, 6.07, 12.301], [4.13, 7.45, 10.101], [5.818, 1.536, 5.422], [7.659, 10.104, 5.307], [1.819, 3.884, 8.023], [4.148, 8.184, 5.971], [5.887, 1.155, 8.623], [1.2, 8.951, 6.031], [4.926, 4.071, 5.869], [9.696, 1.158, 8.363], [5.078, 9.391, 5.382], [9.821, 4.908, 12.302], [5.903, 5.069, 11.827], [1.77, 10.483, 6.043], [5.759, 2.565, 7.832], [6.487, 7.423, 19.758], [4.066, 2.214, 22.991], [0.066, 9.218, 21.402], [6.008, 3.806, 19.569], [4.152, 3.103, 15.806], [5.836, 9.246, 19.196], [6.732, 7.464, 21.888], [1.853, 10.162, 17.378], [4.069, 5.713, 22.99], [2.923, 0.465, 23.413], [1.49, 0.527, 19.819], [5.365, 7.462, 23.36], [9.496, 4.682, 15.817], [0.068, 5.716, 21.402], [5.317, 9.217, 21.404], [8.849, 2.77, 19.109], [0.114, 3.964, 23.357], [7.842, 2.214, 21.599], [7.845, 5.714, 21.597], [6.854, 6.016, 15.893], [3.353, 2.526, 18.254], [7.314, 5.536, 17.823], [1.329, 1.312, 15.155], [5.591, 5.687, 19.139], [5.832, 7.707, 15.601], [9.731, 0.429, 18.397], [8.173, 3.964, 23.41], [1.54, 5.796, 18.91], [5.314, 2.215, 21.404], [2.925, 7.465, 23.412], [6.4, 4.499, 14.782], [1.667, 7.601, 19.781], [0.063, 2.213, 21.4], [9.318, 2.213, 22.987], [2.922, 3.965, 23.415], [3.426, 7.81, 14.544], [5.364, 3.963, 23.36], [9.321, 9.213, 22.991], [6.647, 0.662, 19.719], [9.318, 5.713, 22.988], [0.116, 0.465, 23.359], [9.004, 4.272, 17.694], [1.481, 3.964, 21.886], [2.595, 9.215, 21.6], [2.424, 9.398, 19.131], [5.317, 5.714, 21.403], [6.411, 9.602, 13.781], [2.047, 7.174, 17.231], [1.192, 3.92, 19.708], [8.175, 0.466, 23.415], [4.068, 9.214, 22.989], [6.731, 0.464, 21.889], [10.228, 5.87, 18.103], [7.865, 1.177, 17.964], [0.031, 0.351, 16.518], [6.602, 1.663, 14.009], [2.592, 2.215, 21.602], [2.596, 5.713, 21.6], [4.981, 1.969, 19.313], [5.365, 0.466, 23.362], [1.481, 0.464, 21.885], [3.891, 7.502, 16.644], [1.939, 4.589, 16.89], [7.843, 9.215, 21.606], [1.483, 7.464, 21.886], [8.56, 0.704, 16.07], [8.174, 7.462, 23.414], [0.116, 7.466, 23.358], [6.731, 3.964, 21.886], [8.41, 7.09, 15.432], [6.168, 2.756, 15.565], [0.278, 2.124, 19.251], [3.346, 1.011, 16.41], [4.872, 5.692, 16.95], [4.242, 8.135, 18.515], [4.136, 0.054, 19.251], [10.133, 9.068, 15.806], [4.395, 9.578, 16.257], [2.734, 6.192, 13.165], [5.692, 1.578, 17.389], [3.591, 5.212, 18.948], [3.65, 0.204, 14.078], [4.598, 9.237, 14.502], [7.108, 9.601, 17.71], [7.658, 2.974, 16.851], [0.746, 3.68, 15.098], [0.205, 2.605, 17.231], [1.662, 0.804, 13.054], [1.195, 5.784, 14.534], [7.8, 9.145, 15.645], [2.695, 3.952, 13.04], [0.047, 6.843, 16.03], [3.547, 4.133, 17.298]]}, "notes_on_the_results": {"known_limit": "Where our DFT code holds a lanthanide's 4f shell in the core, it uses pslibrary's PAW files with an added f projector. That projector was set by agreement with VASP, so a repeat in VASP isn't wholly independent. "}, "run_times": ["melt and quench of 2 cells with the learned potential PET-MAD, 64 runs (165 atoms): 2,053 to 5,616 s each on 4 vCPUs (AMD EPYC, Intel Xeon).", "r²SCAN relaxation in our DFT code, 128 runs (165 atoms): 130 to 933 s each on 16 vCPUs (AMD EPYC, Intel Xeon).", "HSE06 single point in our DFT code, 4 runs (165 atoms): 661 to 766 s each on 16 vCPUs (AMD EPYC)."]}